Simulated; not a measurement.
{"film": "amorphous SiBCN with 8% H", "gas": "Ar", "method": "Plane-wave PAW DFT in VASP 6.6.1, at Γ, in fixed periodic cells with one neutral molecule or atom of the gas. The learned potential PET-MAD-S 1.6, with D3, proposed the sites and paths, and chose the optimiser's steps. Any structure here was then relaxed on r²SCAN+rVV10's own forces, with a cutoff of 400 eV and VASP's standard PAW datasets for most non-metals. Those settings also gave the vibrations, and leave multiple bonds such as N₂'s about 1% too long. Energies are single points at those structures, with more accurate datasets and a cutoff of 600 eV, in r²SCAN+rVV10, rev-vdW-DF2, PBE0-D3(BJ) and r²SCAN. The last lacks long-range dispersion, and any of them may prefer another site or path than the first's. Spin is assumed to be absent. Energies have no zero-point or thermal term, unless they say so.", "cells": "The film is modelled by 5 periodic cells, with no surface, which were chosen from 12 for a low energy and a wide gap. Each was built from chosen groups, with no dangling bond, by Wooten, Winer and Weaire's bond switching on our own rough springs, at a chosen 2.3 g/cm³, so its chemistry is assumed, and a deposited film has more defects. The learned potential PET-MAD-S 1.6 then relaxed each, with or without a brief anneal, and kept whichever of 20 or more local disturbances lowered it, and r²SCAN+rVV10 relaxed it to zero stress. Relaxing them broke a few bonds in four of the five, so their gaps may be those of defects. This case tried 5 of them, with their atoms relaxed again in VASP.", "check_against_measurements": "This case has no verdict of its own. r²SCAN+rVV10's medians, with zero-point energy, were compared with measurements by marks that were set beforehand. For He, Ne, H₂, O₂, Ar and N₂ in plain, melt-quenched amorphous SiO₂ they're 0.07 eV from silica glass's heats of solution on average, and five bind too strongly. That passes the mark of 0.1 eV, but is 64% of their mean size, so it shows little more than that they're small. SiO₂ of ordinary density that was built by bond switching does the same.", "known_errors": "These are in r²SCAN+rVV10, with percentages of the values' mean size. A case's cells scatter by 0.12 eV (33%) on average, as a standard deviation, so a median of five is itself rough. In cells of 22 films, nearly all of light elements, eight k-points, relaxing at the final settings, or single points in a second code (our DFT code) each moved the value by at most 0.006 eV (under 2%) on average, as did eight copies of the cell with one molecule, in the learned potential. A harder search from another seed found a site more than 0.05 eV lower in 1 of 30 cells, by 0.38 eV (57% of that one).", "film_alone": {"atoms_in_a_cell": {"Si": 28, "B": 24, "N": 54, "C": 8, "H": 10}, "density_g_per_cm3": 2.39, "median_gap_at_Γ_eV": {"r²SCAN+rVV10": 2.67, "rev-vdW-DF2": 2.27, "PBE0-D3(BJ)": 4.09, "r²SCAN": 2.69}}, "definitions": "A cell's energy of solution is that of moving one molecule or atom from the vacuum to the lowest site found in that cell, and is negative where it binds. The gas has to stay whole, with no new covalent bond, though it may bind to a metal's ion, and H₂O, NH₃, HF and H₂ to any cation. The potential relaxed it from dozens of starts in each cell, and r²SCAN+rVV10 from the lowest few of those. A real film also has rare sites that cells so small lack, which could hold the first of a gas more tightly. The gas's vibrations are harmonic, with the film held. One whose force constant is negative or under 0.05 eV/Å² is listed as soft, and is raised to that wherever it's used. The film's strain energy is that of its atoms as they stand, with the gas taken away, minus the relaxed film's. Two of the film's atoms count as bonded up to 0.33 Å beyond their covalent radii's sum, but not a metal to a metal, Si or Ge, nor two cations that only share an edge. A bond is listed as broken or made only if their distance also changes by more than 0.5 Å.", "cells_with_a_value": 5, "median_energy_of_solution_eV": {"r²SCAN+rVV10": -0.3, "rev-vdW-DF2": -0.27, "PBE0-D3(BJ)": -0.26, "r²SCAN": -0.05}, "methods_with_dispersion_agree": {"on_the_sign": true, "spread_eV": 0.04, "as_a_percent_of_r²SCAN+rVV10's": 13}, "r²SCAN+rVV10's_median_with_the_gas's_zero-point_energy_eV": -0.29, "by_cell": {"cell 1": {"energy_above_the_free_gas_eV": {"r²SCAN+rVV10": -0.29, "rev-vdW-DF2": -0.25, "PBE0-D3(BJ)": -0.24, "r²SCAN": -0.02}, "r²SCAN+rVV10": {"zero-point_energy_above_the_free_gas's_eV": 0.01, "gas's_wavenumbers_per_cm": [50, 80, 100], "nearest_contacts_Å": "Ar···H 3.15, Ar···N 3.21, Ar···N 3.26, Ar···N 3.28, Ar···B 3.32, Ar···B 3.33", "gas's_Bader_charge": -0.02, "from_its_centre_to_the_untouched_film's_nearest_atom_Å": 3.13, "film's_largest_move_Å": "B 0.76", "film's_strain_energy_eV": 0.01, "film's_bonds_changed": {"made": {"B–N": 1}}, "film's_atoms_within_4_Å_of_that_centre": "H -0.12 -1.35 2.84; N 1.96 2.47 0.62; N -2.50 0.08 -2.10; N 0.84 -1.04 3.00; B -1.86 -1.19 -2.47; B 1.92 1.04 -2.51; N 2.05 -2.13 -1.70; N -3.23 -1.26 0.18; H 0.34 -3.04 1.73; B 1.87 -1.84 2.35; N 3.02 0.87 -1.61; Si -3.52 0.15 -0.77; N 1.36 -3.02 1.59; N 1.33 2.39 -2.54; Si -0.35 2.95 -2.27; N -2.19 -2.48 -1.75; B -2.75 -2.51 -0.43; N -3.42 1.58 0.26; N -0.86 -1.24 -3.48; B 2.16 2.42 2.06; Si 3.21 2.13 -0.53; N -2.07 2.89 -1.65; B 3.11 -2.36 -0.68; B 2.41 -1.27 -2.88; C 1.71 -0.03 -3.60"}}, "cell 2": {"energy_above_the_free_gas_eV": {"r²SCAN+rVV10": -0.31, "rev-vdW-DF2": -0.27, "PBE0-D3(BJ)": -0.26, "r²SCAN": -0.05}, "r²SCAN+rVV10": {"zero-point_energy_above_the_free_gas's_eV": 0.01, "gas's_wavenumbers_per_cm": [50, 50, 110], "nearest_contacts_Å": "Ar···H 2.99, Ar···N 3.28, Ar···N 3.36, Ar···Si 3.42, Ar···N 3.47, Ar···Si 3.48", "gas's_Bader_charge": -0.02, "from_its_centre_to_the_untouched_film's_nearest_atom_Å": 2.98, "film's_largest_move_Å": "H 0.04", "film's_strain_energy_eV": 0.0, "film's_bonds_changed": "none", "film's_atoms_within_4_Å_of_that_centre": "H -0.09 -2.83 -0.94; N -0.48 0.07 -3.25; N 0.84 -0.25 3.24; Si 0.31 -3.07 1.48; N 2.24 0.32 -2.63; Si -0.74 -0.78 3.31; N -1.67 0.68 2.99; N -0.14 -3.50 -0.17; N -0.95 -2.34 2.53; N 1.38 3.00 -1.37; N 1.95 -2.38 1.92; N -1.80 3.00 -1.03; B -0.77 1.42 -3.38; Si 2.31 -0.92 2.80; H 3.62 0.13 1.14; N -3.12 -0.70 -2.08; Si 1.81 2.05 -2.75; N -1.16 3.30 1.76; N 3.33 0.36 2.09"}}, "cell 3": {"energy_above_the_free_gas_eV": {"r²SCAN+rVV10": -0.34, "rev-vdW-DF2": -0.34, "PBE0-D3(BJ)": -0.31, "r²SCAN": -0.11}, "r²SCAN+rVV10": {"zero-point_energy_above_the_free_gas's_eV": 0.01, "gas's_wavenumbers_per_cm": ["soft", 30, 40], "nearest_contacts_Å": "Ar···H 3.02, Ar···H 3.23, Ar···H 3.50, Ar···H 3.51, Ar···H 3.68, Ar···N 3.74", "gas's_Bader_charge": -0.01, "from_its_centre_to_the_untouched_film's_nearest_atom_Å": 3.02, "film's_largest_move_Å": "H 0.01", "film's_strain_energy_eV": 0.0, "film's_bonds_changed": "none", "film's_atoms_within_4_Å_of_that_centre": "H -0.54 1.96 -2.23; H -0.41 3.20 0.13; H -2.52 -2.41 0.28; H 0.34 0.63 3.43; H 0.00 -0.41 -3.65; N -2.73 2.22 1.26; N 3.29 -0.08 1.79; H 1.00 -3.57 -0.63; N 2.43 1.52 -2.46; N -1.19 2.75 -2.34; B 3.22 -1.99 -0.46; N 2.72 -2.59 0.77; N -2.24 -3.00 1.06; H 1.97 -3.25 0.87; N 2.88 -2.03 -1.88; B -2.13 -2.40 2.38; N 1.21 1.12 3.64"}}, "cell 4": {"energy_above_the_free_gas_eV": {"r²SCAN+rVV10": -0.16, "rev-vdW-DF2": -0.08, "PBE0-D3(BJ)": -0.11, "r²SCAN": 0.13}, "r²SCAN+rVV10": {"zero-point_energy_above_the_free_gas's_eV": 0.02, "gas's_wavenumbers_per_cm": [60, 100, 150], "nearest_contacts_Å": "Ar···H 2.59, Ar···H 2.74, Ar···H 3.00, Ar···N 3.07, Ar···N 3.10, Ar···N 3.15", "gas's_Bader_charge": -0.02, "from_its_centre_to_the_untouched_film's_nearest_atom_Å": 2.57, "film's_largest_move_Å": "N 0.06", "film's_strain_energy_eV": 0.01, "film's_bonds_changed": "none", "film's_atoms_within_4_Å_of_that_centre": "H -1.73 -1.84 -0.58; H 0.85 1.72 1.96; H 1.32 0.00 2.70; N 0.62 0.73 -2.91; N -0.19 2.71 -1.50; N -0.93 -1.91 2.32; Si 0.76 -2.10 2.36; B 0.76 2.09 -2.40; B -1.77 2.53 1.12; N 1.88 -0.88 2.55; N 0.96 -3.01 0.95; N -1.61 -2.86 -0.64; N 0.64 1.52 2.93; B -0.78 0.40 -3.34; H 3.30 -0.35 -1.04; N -2.01 0.93 -2.68; Si 0.05 -3.45 -0.45; N -2.20 1.67 2.14; H -0.91 -2.35 -2.56; N -0.59 3.38 1.24; B -1.98 -1.17 2.86; Si -1.03 1.38 3.30; Si 0.35 3.71 -0.19; N -2.61 2.67 -0.02; N 1.23 -3.17 -1.75; N 2.04 3.33 -0.31; B 1.07 -2.37 -2.98; Si -1.61 2.64 -2.47"}}, "cell 5": {"energy_above_the_free_gas_eV": {"r²SCAN+rVV10": -0.3, "rev-vdW-DF2": -0.28, "PBE0-D3(BJ)": -0.27, "r²SCAN": -0.08}, "r²SCAN+rVV10": {"zero-point_energy_above_the_free_gas's_eV": 0.01, "gas's_wavenumbers_per_cm": ["soft", 30, 80], "nearest_contacts_Å": "Ar···H 3.03, Ar···H 3.16, Ar···H 3.23, Ar···N 3.33, Ar···N 3.50, Ar···N 3.52", "gas's_Bader_charge": -0.02, "from_its_centre_to_the_untouched_film's_nearest_atom_Å": 3.04, "film's_largest_move_Å": "N 0.01", "film's_strain_energy_eV": 0.0, "film's_bonds_changed": "none", "film's_atoms_within_4_Å_of_that_centre": "H -2.41 1.54 1.01; H -3.10 -0.52 -0.32; H -1.79 2.53 -0.93; N 3.25 0.67 -0.36; N -1.88 -1.69 2.42; N -3.27 1.13 0.65; Si 3.38 0.47 1.39; N -3.34 -1.50 -0.43; Si -2.72 -2.41 1.03; N -1.67 -3.44 0.19; N 0.64 -2.80 -2.60; N -2.67 2.42 -1.42; N 2.88 -0.70 2.55; H 0.26 3.42 1.90; N -1.12 0.60 3.72; B 0.23 0.16 3.94; N 2.75 2.02 2.03; B -3.60 1.57 -0.70"}}}, "notes_on_the_results": {"doubts": ["At cell 1's lowest site, the film has settled 0.04 eV below its first form, even with the gas taken out, so that energy counts from the settled film."]}, "run_times": ["r²SCAN+rVV10 relaxation and vibrations of the free gas, in VASP (1 atoms): 98 s on 16 vCPUs (Intel Xeon).", "single points in r²SCAN+rVV10, then rev-vdW-DF2, then r²SCAN, then PBE0-D3(BJ), in VASP, 17 runs (1 to 125 atoms): 177 to 1,662 s each on 16 vCPUs (AMD EPYC, Intel Xeon).", "r²SCAN+rVV10 relaxation of the film alone, in VASP, 9 runs (124 atoms): 172 to 492 s each on 16 vCPUs (AMD EPYC, Intel Xeon).", "the search for sites and paths with the learned potential PET-MAD-S 1.6, 5 runs (125 atoms): 951 to 2,493 s each on 16 vCPUs (AMD EPYC, Intel Xeon).", "r²SCAN+rVV10 relaxation of the gas at a site, in VASP, 13 runs (125 atoms): 170 to 600 s each on 16 vCPUs (AMD EPYC, Intel Xeon).", "r²SCAN+rVV10 search for the saddle at a top, in VASP, 8 runs (125 atoms): 287 to 662 s each on 16 vCPUs (AMD EPYC, Intel Xeon).", "r²SCAN+rVV10 relaxations from both sides of the highest top, in VASP, 5 runs (125 atoms): 922 to 1,911 s each on 16 vCPUs (AMD EPYC, Intel Xeon).", "single points in r²SCAN+rVV10, in VASP, 10 runs (124 atoms): 168 to 400 s each on 16 vCPUs (AMD EPYC, Intel Xeon).", "r²SCAN+rVV10 vibrations of the gas in the held film, in VASP, 10 runs (125 atoms): 295 to 528 s each on 16 vCPUs (AMD EPYC, Intel Xeon)."]}